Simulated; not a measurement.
{"formula": "BaCuAsS4", "space_group": "I-4", "property": "large polarons", "method": {"name": "r²SCAN+rVV10, by Fröhlich's model and Feynman's solution of it, from the band masses, the Born charges and the vibrations at Γ, with the response to a field in r²SCAN", "program": "dft", "known_error": "In our tests on six simple semiconductors and halides, the electrons' coupling lay within 20% of the value that follows from measurements in five (listed by Devreese, arXiv:cond-mat/0004497) and was half of it in CuCl (whose measured phonon we took from memory), and holes, edges of d or f bands and compounds of Pb, Bi or Po weren't tested."}, "notes": ["Spin–orbit coupling is left out. Where an edge is made of the levels of As, other than s levels, it can change that carrier's mass severalfold, and the other values change with the mass.", "Masses are in electron masses, at the polar phonons' energy from each band edge, and α is the Fröhlich coupling. The model leaves out short-range forces, which can trap a carrier whatever its α.", "Here k is in the reciprocal vectors of the cell that is given.", "The remaining notes are on the crystal's structure and ground state.", "r²SCAN+rVV10 puts Cu's and Ag's filled d levels too high, so such a compound's gap is typically 0.6 to 1.1 eV too narrow, and can close."], "caution": "Some of these results are doubtful; see the notes after them.", "structure": {"cell": {"a": 6.86, "c": 7.837}, "sites": [["Ba", "2a", 0, 0, 0], ["Cu", "2b", 0, 0, 0.5], ["As", "2c", 0, 0.5, 0.25], ["S", "8g", 0.1514, 0.2479, 0.3664]], "relaxed_in": "r²SCAN+rVV10", "starting_structure": "a calculated one from the Alexandria database"}, "values": {"electron_frohlich_coupling": 1.39, "electron_polaron_binding_meV": 27, "electron_polaron_mass_m_e": 0.78, "hole_frohlich_coupling": 1.95, "hole_polaron_binding_meV": 39, "hole_polaron_mass_m_e": 1.7, "mean_longitudinal_polar_phonon_meV": 19}, "ground_state": {"method": "r²SCAN+rVV10", "program": "dft", "energy_above_hull_meV_per_atom": 115, "magnetic_order": "none"}, "notes_on_the_results": {"notes": ["ε∞ is 6.37 and ε₀ is 10.7, and 1/ε∞ − 1/ε₀, as a mean over directions, is 0.0632. The longitudinal polar modes that screen most lie between 8 and 46 meV. One mean stands for them only roughly.", "Electrons, at Γ: the conductivity mass is 0.60, and α uses ⟨√m⟩² = 0.61. Summed over the polar modes, α is 1.39, and with a mean phonon of 19 meV the length √(ħ/2mω) is 18.0 Å. The polaron is bound by 27.2 meV, and its mass is 0.78. Another valley at a point near k = (0.73, 0.14, 0), 0.08 eV further from the gap, is left out.", "Holes, at Γ: the conductivity mass is 1.1, and α uses ⟨√m⟩² = 1.2. Summed over the polar modes, α is 1.95, and with a mean phonon of 19 meV the length √(ħ/2mω) is 12.8 Å. The polaron is bound by 38.7 meV, and its mass is 1.7. Another valley at the zone-boundary point k = (0.5, 0.5, 0.5), 0.15 eV further from the gap, is left out.", "With so narrow a calculated gap, ε∞ and a light band's mass can be far off, and the polarons' values with them."]}, "run_times": {"this_property": ["r²SCAN+rVV10 finite-difference Γ-point phonons with their ground state (7 atoms, 5×5×5 k-mesh): 82 s on 16 vCPUs (Intel Xeon).", "r²SCAN DFPT permittivity and Born charges with their ground state (7 atoms, 5×5×5 k-mesh, further k-points of its own for the field's response): 11 s on 16 vCPUs (AMD EPYC).", "r²SCAN+rVV10 single point with band energies, 7 runs (7 atoms, 4×4×4 k-mesh): from 7 s (bands at 4 k-points) to 13 s (bands at 49 k-points) on 4 vCPUs (Intel Xeon), summing to 61 s.", "Together these used 29 vCPU-minutes."]}}